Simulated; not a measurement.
{"material": "amorphous Ba₂Nb₂O₇ on GaN", "family": "amorphous insulators on GaN and silicon carbide", "design": {"channel": "GaN", "host": "Ba", "guest": "Nb", "share": 0.5, "nitrogen": 0}, "what": "band alignment of amorphous Ba₂Nb₂O₇ on GaN(0001)", "method": "The line-up is the mean of 10 stacks in r²SCAN, and the insulator's edges are the median of 6 vibrating cells in dielectric-dependent PBE0. All were quenched with the learned potential PET-MAD. The channel's edges are HSE06's, with spin–orbit coupling. The code is our DFT code, but for the channel's lattice and spin–orbit shift and the permittivity, which are VASP's. The interfaces are abrupt, with no interlayer. A stack has a gap if r²SCAN gives it over 0.3 eV at its one k-point. The others are averaged in, and the barriers are unsound if they are the majority. VASP is version 6.6.1, in our patched build r9 for the channel, and our patched build r10 for the permittivity. Stacks and cells of the glass are tested by their structures, with limits of our own, and those that fail are left out of the means. A stack fails if no chain of bonds leads through its insulator, if it holds a molecule of N₂, or if it partly crystallised. A cell of the glass fails for either of the last two reasons, and also counts as partly crystallised if neighbouring cations' bond-order vectors q₆ overlap by over 0.5 on average. One with a bond between two anions is also run in r²SCAN on 2×2×2 k-points, and fails unless it has a gap of at least 0.5 eV there. Any that fail several tests are counted under only one. The method's own check against measurements was made without these tests. In 1 of the 6 cells of the glass that count, the relaxation stopped with a force of over 0.1 eV/Å left. The largest is 0.14 eV/Å. In 5 of the 6 cells of the glass that count, the conduction edge passes over a different number of empty levels in the snapshot than at rest, so its shift with the vibrations is partly a change of level. PET-MAD gives forces in two ways, as the gradient of its energy and by a quicker direct prediction, which needn't agree with it. The glass alone was quenched with the gradient. The stacks, and the glasses in the method's own check against measurements, were quenched with the direct forces. On average, the middles of the stacks' films are 83% as dense as the glass. The optical permittivity is from r²SCAN in VASP.", "check_against_measurements": {"summary": "Barriers for holes were compared with 18 photoemission values from three groups, mostly of simple oxides on GaN. A change of insulator within one group's values was 0.63 eV off, against 1.03 eV for predicting no change, but among the metal oxides alone it was hardly better than predicting no change. Barriers for electrons failed the same check (1.6 eV off, no better than no change), and oxynitrides, the interface's own dipole and the other properties are unchecked.", "properties": {"barrier for holes": {"bar": "missed, with an error in a change of 0.63 eV, where 0.5 was allowed and predicting no change gives 1.03", "least_change_taken_as_resolved": "0.65 eV"}}, "failed": {"barrier for electrons": "an error in a change of 1.63 eV, against a bar of 0.50 and 1.60 for predicting no change"}}, "known_limit": "Against 12 measured cases on GaN and SiC, ten of this method's conduction edges were within about 0.8 eV, as often high as low. MgO's was about 3 eV too low, and that of an oxide of Al and Ti 1.5 eV too high. So a change in the barrier for electrons between insulators was no better than predicting none.", "caveats": ["By our own rule, a cell is partly crystallised if its cations' strongest Bragg peak is over half a perfect crystal's. Glassy ones have 0.15 to 0.4 of it, and some lie between.", "The hybrid's gaps of these glasses can miss those of real films by about 2 eV either way. Silica's is 9.9 eV against a measured 8.9 (Afanas'ev and Stesmans, 2000), and MgO's barriers on GaN are 2.3 eV for holes and 0.1 for electrons, against a measured 1.2 and 2.8 (Supardan and colleagues, 2019)."], "percent_of_stacks_with_a_gap": 100.0, "channel_gap_ev": 3.154, "values": {"electron_barrier_ev": 1.836, "hole_barrier_ev": 1.246, "insulator_gap_ev": 6.237, "density_g_cm3": 4.522, "optical_permittivity": 3.285}, "standard_errors_of_sampling": {"electron_barrier_ev": 0.122, "hole_barrier_ev": 0.189, "insulator_gap_ev": 0.186, "density_g_cm3": 0.052, "optical_permittivity": 0.021}, "tests_of_the_structures": {"stacks": {"calculated": 10, "passed": 10}, "cells_of_the_glass": {"calculated": 6, "passed": 6}}, "definitions": "The barrier for holes is the channel's valence edge less the insulator's, and that for electrons is the insulator's conduction edge less the channel's. By our own rule, the glass's valence edge passes over one filled level for every 20 anions, which in oxides usually puts it 0.2 to 0.7 eV under the highest, and with nitrogen can put it further. Its conduction edge passes over up to as many empty levels that are spread over fewer than ten atoms.", "run_times": ["r²SCAN and HSE06 on the channel's crystal in our DFT code (4 atoms): 11 s on 16 vCPUs (Intel Xeon).", "melt and quench of the insulator on the channel with PET-MAD, 10 runs (276 atoms): 1,013 to 7,109 s each on 16 vCPUs (AMD EPYC).", "r²SCAN relaxation of the stack in our DFT code, 10 runs (366 atoms): 547 to 914 s each on 16 vCPUs (AMD EPYC).", "melt, quench and vibrations of the glass with PET-MAD, on its energy's gradient, 6 runs (99 atoms): 1,965 to 2,122 s each on 4 vCPUs (Intel Xeon).", "r²SCAN relaxation of the glass in our DFT code, 6 runs (99 atoms): 332 to 1,158 s each on 16 vCPUs (AMD EPYC, Intel Xeon).", "levels of the glass in our DFT code, once with HSE06 and twice with dielectric-dependent PBE0, 6 runs (99 atoms): 512 to 792 s each on 16 vCPUs (Intel Xeon)."]}